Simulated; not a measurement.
{"formula": "Sc2S2IBr", "space_group": "Pmm2", "property": "electric field gradients and quadrupole couplings", "method": {"name": "r²SCAN+rVV10", "program": "dft", "known_error": "In our tests on 74 crystals, 83 quadrupole couplings of various elements lay typically 10% from the measured ones, and within 25% four times in five, though small ones can be far off."}, "notes": ["The gradients are for atoms at rest. Vzz is the tensor's principal value of largest size. A coupling is the size of eQVzz/h, for the isotope's tabulated quadrupole moment Q (Stone, IAEA, INDC(NDS)-0833, 2021). A site's number counts its element's sites in the structure's order.", "Spin–orbit coupling is left out, which can move the gradients at and beside I. In our tests it moved some heavy elements' by next to nothing, and Bi's in Bi₂Se₃ by over half.", "The remaining notes are on the crystal's structure and ground state.", "The gap in r²SCAN+rVV10 is typically 20 to 30% too narrow, by our tests.", "With spin–orbit coupling a gap in r²SCAN+rVV10 is usually too narrow, so it needn't be nearer the real one than the gap without."], "values": {"sites": {"Sc1": {"Vzz_1e21_V_per_m2": -0.48, "asymmetry": 0.52, "isotope": "45Sc", "quadrupole_coupling_size_MHz": 2.56, "highest_NQR_line_MHz": 0.533}, "Sc2": {"Vzz_1e21_V_per_m2": 0.024, "asymmetry": 0.7, "isotope": "45Sc", "quadrupole_coupling_size_MHz": 0.126, "highest_NQR_line_MHz": 0.026}, "S1": {"Vzz_1e21_V_per_m2": 1.0, "asymmetry": 0.1, "isotope": "33S", "quadrupole_coupling_size_MHz": 1.67, "highest_NQR_line_MHz": 0.839}, "S2": {"Vzz_1e21_V_per_m2": -1.14, "asymmetry": 0.6, "isotope": "33S", "quadrupole_coupling_size_MHz": 1.91, "highest_NQR_line_MHz": 1.01}, "I": {"Vzz_1e21_V_per_m2": -15.4, "asymmetry": 0.13, "isotope": "127I", "quadrupole_coupling_size_MHz": 256, "highest_NQR_line_MHz": 76.7}, "Br": {"Vzz_1e21_V_per_m2": -10.5, "asymmetry": 0.47, "Vzz_axis": "along b", "isotope": "79Br", "quadrupole_coupling_size_MHz": 78.3, "highest_NQR_line_MHz": 40.6}}}, "structure": {"cell": {"a": 3.828, "b": 5.082, "c": 8.449}, "sites": [["Sc", "1a", 0, 0, 0], ["Sc", "1d", 0.5, 0.5, 0.2396], ["S", "1b", 0, 0.5, 0.0358], ["S", "1c", 0.5, 0, 0.2048], ["I", "1b", 0, 0.5, 0.4912], ["Br", "1c", 0.5, 0, 0.7801]], "relaxed_in": "r²SCAN+rVV10", "starting_structure": "a calculated one from the Open Quantum Materials Database"}, "ground_state": {"method": "r²SCAN+rVV10", "program": "dft", "energy_above_hull_meV_per_atom": 3, "magnetic_order": "none"}, "notes_on_the_results": {"notes": ["By Löwdin's projections, Br's p orbital along the axis of Vzz holds 1.87 electrons, and the two across it 1.77 each on average. These counts move charge from anions to cations, so they compare only between sites with like neighbours, and to about 0.03 electron. In our tests an imbalance of under 0.2 electron followed the gradient poorly."]}, "run_times": {"this_property": ["r²SCAN+rVV10 single point with electric field gradients (6 atoms, 240 k-points): 21 s on 4 vCPUs (Intel Xeon).", "r²SCAN+rVV10 single point (6 atoms, 240 k-points): 32 s on 4 vCPUs (Intel Xeon).", "Together these used 3.5 vCPU-minutes."]}}